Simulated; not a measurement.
{"formula": "K2F3", "space_group": "Imma", "property": "effective masses", "method": {"name": "r²SCAN without spin–orbit coupling or phonons, as the bare bands' conductivity masses, averaged over each edge's carriers at 300 K", "program": "The DFT code and BoltzTraP2 26.3.1"}, "notes": ["A carrier's mass is the harmonic mean over directions.", "The distance to the next band is the least at one k-point, among the states within 0.1 eV of the edge.", "A density-of-states mass is that of one band with both spins which would hold as many carriers.", "The moments are held in their order, which a real crystal may have lost at 300 K. Another order, even of nearly the same energy, can halve or double a heavy mass.", "Values are capped at 50 mₑ. A heavier mass is only rough, and the interpolation's noise can make it far too light.", "Coordinates of k are in the reciprocal axes of the conventional cell.", "The remaining notes are on the crystal's structure and ground state.", "Where the moments lie on non-metals, the gap in r²SCAN can be far narrower than a hybrid functional's.", "r²SCAN can choose the wrong magnetic order, or give one to a crystal that really has none."], "caution": "Some of these results are doubtful; see the notes after them.", "values": {"electron_mass_mₑ": 7.5, "electron_masses_by_direction_mₑ": {"along c": 3.0, "along a": 16, "along b": "over 50"}, "electron_density_of_states_mass_mₑ": 11, "effective_density_of_conduction_states_at_300_K_per_cm3": 8.6e+20, "conduction_bottom_at": "near k = (0, 0.14, 0.63)", "distance_to_the_next_conduction_band_of_its_spin_eV": 0.0, "distance_to_the_conduction_bottom_of_the_other_spin_eV": "over 5", "hole_mass_mₑ": 4.8, "hole_masses_by_direction_mₑ": {"along a": 2.2, "along b": 5.6, "along c": "over 50"}, "hole_density_of_states_mass_mₑ": 14, "effective_density_of_valence_states_at_300_K_per_cm3": 1.4e+21, "valence_top_at": "Γ", "distance_to_the_next_valence_band_of_its_spin_eV": 0.0, "distance_to_the_valence_top_of_the_other_spin_eV": 0.0}, "structure": {"cell": {"a": 5.209, "b": 10.115, "c": 7.341}, "sites": [["K", "4a", 0, 0, 0], ["K", "4e", 0, 0.25, 0.4317], ["F", "4e", 0, 0.25, 0.0781], ["F", "8h", 0, 0.0218, 0.6293]], "relaxed_in": "r²SCAN", "starting_structure": "a calculated one from the Alexandria database"}, "ground_state": {"method": "r²SCAN", "program": "dft", "energy_above_hull_meV_per_atom": 21, "magnetic_order": "ferromagnetic", "kind_of_order_is_decided_in_this_method": false}, "notes_on_the_results": {"notes": ["Electrons, whose edge lies at a point near k = (0, 0.14, 0.63): 3.00 mₑ along c, 16.2 along a and 150 along b, with a harmonic mean of 7.46. Their density-of-states mass, that of one band with both spins which would hold as many carriers as all their valleys do, is 10.6 mₑ. At the edge's own wavevector, the next band of its spin lies 0.14 eV higher. Among the states within 0.1 eV of the edge, that vertical distance falls to zero. The other spin's edge lies about 5.50 eV higher.", "Holes, whose edge lies at Γ: 2.25 mₑ along a, 5.56 along b and 160 along c, with a harmonic mean of 4.76. Their density-of-states mass, that of one band with both spins which would hold as many carriers as all their valleys do, is 14.3 mₑ. At the edge's own wavevector, the next band of its spin lies 0.06 eV lower. Among the states within 0.1 eV of the edge, that vertical distance falls to zero. The other spin's edge lies at about the same level.", "The gap of these bands, 1.12 eV, is well under HSE06's, 2.95, so their edges may be other states than the real ones, or have other shapes.", "The remaining notes are on the crystal's structure and ground state.", "The magnetic order is undecided, since the lowest states are too close to rank with confidence."], "on_the_method": {"known_error": "We have no test on magnets or on bands as narrow as its electrons' and holes', whose masses depend strongly on the functional, and whose real carriers often hop as small polarons."}}, "run_times": {"this_property": ["r²SCAN single point with band energies, 6 runs (10 atoms, 192 k-points, spin-polarised): from 11 s (bands at 54 k-points) to 47 s (bands at 262 k-points) on 16 vCPUs, summing to 2.2 min.", "r²SCAN single point with band energies (10 atoms, 192 k-points, bands at 2 k-points, spin-polarised): 15 s on 4 vCPUs (AMD EPYC).", "BoltzTraP2, band interpolation and Boltzmann transport (10 atoms, 14 bands, 785 irreducible k-points): 32 s on 4 vCPUs (Intel Xeon).", "Together these used 38 vCPU-minutes."]}}